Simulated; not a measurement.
{"formula": "Ba2SrGe2", "space_group": "C2/c", "property": "relaxed structure and formation energy", "method": {"name": "r²SCAN", "program": "dft", "known_error": "On alloys and other crystals with few anions or none in our tests, it missed measured formation enthalpies by 0.05 eV per atom and volumes by 1.5% on average. Its competing phases and elements may have used any of our builds. Put on one zero, their energies agreed within 0.13 meV per atom in nine of ten, but about one magnetic run in fifty ended in another state."}, "notes": ["A learned potential took the relaxation's first steps, and DFT finished it. No distortion of lower symmetry was looked for, except any that an order of spins or orbitals brings, so the crystal may be unstable against one.", "The hull is built from a list of measured and predicted phases of these elements, in the same method. Most of those were relaxed by a learned potential and then loosely by DFT, which in a few left the potential's cell as it was.", "The formation energy is relative to bcc Ba, fcc Sr (ferromagnetic in r²SCAN, unlike the real metal; the moments lower that metal by about 8 meV per Sr atom) and diamond Ge.", "Our list of phases has no other structure of this formula, so none was compared."], "caution": "Some of these results are doubtful; see the notes after them.", "structure": {"cell": {"a": 12.348, "b": 7.148, "c": 8.596, "beta": 100.92}, "sites": [["Ba", "8f", 0.1573, 0.1209, 0.1472], ["Sr", "4e", 0, 0.5611, 0.25], ["Ge", "8f", 0.1574, 0.3271, 0.5167]], "relaxed_in": "r²SCAN", "before_relaxation": {"source": "a calculated one from the Alexandria database", "space_group": "C2/c", "cell": {"a": 12.411, "b": 6.966, "c": 8.867, "beta": 102}, "sites": [["Ba", "8f", 0.1555, 0.1289, 0.1487], ["Sr", "4e", 0, 0.5768, 0.25], ["Ge", "8f", 0.1577, 0.3358, 0.513]]}}, "values": {"formation_energy_eV_per_atom": -0.62, "energy_above_hull_meV_per_atom": 65, "cohesive_energy_eV_per_atom": 3.35, "band_gap_eV": 0.0, "states_at_fermi_level_per_eV_per_atom": 0.07, "unenhanced_sommerfeld_coefficient_mJ_per_K2_per_mol_of_atoms": 0.18, "density_g_per_cm3": 4.53, "volume_Å3_per_atom": 37.25, "magnetic_order": "none", "dimensions_of_bonding": 3, "is_polar": false, "nearest_neighbours_Å": {"Ge–Ge": 2.6, "Sr–Ge": 3.15, "Ba–Ge": 3.35}, "neighbours": {"Ba": "6 Ge (4 at 3.35 to 3.58 and 2 at 4.10 to 4.15 Å), 3 Sr (1 at 3.89, 1 at 4.18 and 1 at 4.25 Å) and 1 Ba at 4.15 Å", "Sr": "4 Ge (2 at 3.15 and 2 at 3.18 Å) and 6 Ba (2 at 3.89, 2 at 4.18 and 2 at 4.25 Å)", "Ge": "1 Ge at 2.60 Å, 2 Sr at 3.15 and 3.18 Å and 6 Ba (4 at 3.35 to 3.58 and 2 at 4.10 to 4.15 Å)"}, "lowest_mixture_of_other_formulas": [{"formula": "BaSrGe", "space_group": "Pnma", "share_of_atoms": 0.6, "formation_energy_eV_per_atom": -0.663, "structure_is_by_analogy": true}, {"formula": "BaGe", "space_group": "Cmcm", "share_of_atoms": 0.4, "formation_energy_eV_per_atom": -0.719, "structure_is_from": "the Materials Project"}], "energy_above_that_mixture_meV_per_atom": 65}, "notes_on_the_results": {"notes": ["The states at the Fermi level are averaged over about 0.1 eV. Its bands overlap so little that this average may be what gives it most of them, so they and the Sommerfeld coefficient are only rough.", "No moments survive from a start with parallel spins.", "It has no gap, as the valence and conduction bands overlap, by at least 0.06 eV.", "Its bands, in r²SCAN, touch or overlap only slightly, and that functional can close a real gap."]}, "run_times": {"relaxation_and_ground_state": ["The learned potential PET-MAD, first guess at the structure, which DFT may not use (10 atoms): 9 s on 4 vCPUs (Intel Xeon).", "r²SCAN single point, 2 runs (10 atoms): 12 s (100 k-points, light settings) and 18 s (30 k-points, spin-polarised) on 4 vCPUs (AMD EPYC).", "r²SCAN single point (10 atoms, 100 k-points, spin-polarised, light settings): 9 s on 16 vCPUs (AMD EPYC).", "r²SCAN relaxation, 2 runs (10 atoms): 15 s (245 k-points, 2 steps) and 18 s (120 k-points, 8 steps) on 16 vCPUs (AMD EPYC).", "r²SCAN single point with band energies, 2 runs (10 atoms, 144 k-points): 13 s (bands at 24 k-points) and 23 s (bands at 196 k-points) on 16 vCPUs (AMD EPYC).", "Together these used 23 vCPU-minutes."]}}